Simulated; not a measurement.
{"formula": "BaMgB2O5", "space_group": "C2", "property": "effective masses", "method": {"name": "r²SCAN without spin–orbit coupling or phonons, as the bare bands' conductivity masses, averaged over each edge's carriers at 300 K", "program": "Our DFT code and BoltzTraP2 26.3.1", "known_error": "We have no test on bands as narrow as its holes', whose masses depend strongly on the functional, and whose real carriers often hop as small polarons, while in our tests the electrons' masses of 12 semiconductors were 8% off HSE06's."}, "notes": ["A carrier's mass is the harmonic mean over directions.", "The distance to the next band is the least at one k-point, among the states within 0.1 eV of the edge.", "Coordinates of k are in the reciprocal axes of the conventional cell.", "The remaining notes are on the crystal's structure and ground state.", "The gap in r²SCAN is typically 20 to 30% too narrow, by our tests."], "structure": {"cell": {"a": 6.405, "b": 9.217, "c": 4.037, "beta": 97.75}, "sites": [["Ba", "2a", 0, 0, 0], ["Mg", "2b", 0, 0.4032, 0.5], ["B", "4c", 0.1725, 0.6931, 0.3741], ["O", "2b", 0, 0.7618, 0.5], ["O", "4c", 0.1979, 0.2793, 0.7798], ["O", "4c", 0.2067, 0.5485, 0.4127]], "relaxed_in": "r²SCAN", "starting_structure": "a calculated one, made by putting other elements into a structure from the Materials Project or the Crystallography Open Database and relaxing it with the learned potential PET-OMat"}, "values": {"electron_mass_mₑ": 0.54, "electron_masses_by_direction_mₑ": {"at 28° from the normal to the ab plane": 0.46, "at 2° from [10−1]": 0.58, "along b": 0.59}, "electron_density_of_states_mass_mₑ": 0.53, "effective_density_of_conduction_states_at_300_K_per_cm3": 9.7e+18, "conduction_bottom_at": "Γ", "distance_to_the_next_conduction_band_eV": 1.29, "hole_mass_mₑ": 3.3, "hole_masses_by_direction_mₑ": {"at 2° from [10−1]": 2.2, "along b": 2.4, "at 24° from [101]": 27}, "hole_density_of_states_mass_mₑ": 6.7, "effective_density_of_valence_states_at_300_K_per_cm3": 4.3e+20, "valence_top_at": "near k = (0.16, 1, 0.16)", "distance_to_the_next_valence_band_eV": 0.42}, "ground_state": {"method": "r²SCAN", "program": "our DFT code", "energy_above_hull_meV_per_atom": 25, "magnetic_order": "none"}, "repeats": [{"of": "a calculation of effective masses", "report": ["Carrier masses, on the structure that our DFT code relaxed, by BoltzTraP2 on VASP's bands in r²SCAN without spin–orbit coupling, whose gap is 5.02 eV. They are averaged over the carriers in all of a band edge's valleys at 300 K, with one relaxation time. Below, k is in the reciprocal axes of the conventional cell.", "Electrons, whose edge lies at Γ: 0.46 mₑ at 28° from [101], 0.58 at 2° from [10−1] and 0.59 along b, with a harmonic mean of 0.54. Their density-of-states mass, with all bands and valleys, is 0.53 mₑ. At the edge's own wavevector, the next band lies 1.45 eV higher. Among the states within 0.1 eV of the edge, that vertical distance falls to about 1.32 eV.", "Holes, whose edge lies at a point near k = (0.16, 1, 0.16): 2.20 mₑ at 2° from [10−1], 2.38 along b and 26.8 at 24° from [101], with a harmonic mean of 3.29. Their density-of-states mass, with all bands and valleys, is 6.62 mₑ. At the edge's own wavevector, the next band lies 0.63 eV lower. Among the states within 0.1 eV of the edge, that vertical distance falls to about 0.42 eV.", "Each run chooses its own uniform k-mesh, which here has 490 points, so part of any difference from another run may be the mesh's."], "run_times": {"this_calculation": ["BoltzTraP2, band interpolation and Boltzmann transport (9 atoms, 3 bands, 541 irreducible k-points): 8 s on 4 vCPUs (AMD EPYC)."]}}], "notes_on_the_results": {"notes": ["The remaining notes are on the crystal's structure and ground state.", "The crystal lies 25 meV per atom above another structure of this formula, one built by analogy with a form of SrMgB₂O₅, in space group P2_1/c."]}, "run_times": {"this_property": ["Our DFT code, r²SCAN single point with band energies, 3 runs (9 atoms, 80 k-points): from 9 s (bands at 1 k-point) to 20 s (bands at 144 k-points) on 4 vCPUs (AMD EPYC), summing to 44 s.", "Our DFT code, r²SCAN single point with band energies, 3 runs (9 atoms, 80 k-points): from 8 s to 10 s (both of those: bands at 320 k-points) on 16 vCPUs (AMD EPYC), summing to 27 s.", "BoltzTraP2, band interpolation and Boltzmann transport (9 atoms, 3 bands, 541 irreducible k-points): 9 s on 4 vCPUs (AMD EPYC).", "Together these used 11 vCPU-minutes."]}}